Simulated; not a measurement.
{"formula": "Ba3GdInS6", "space_group": "R-3c", "property": "dielectric response", "method": {"name": "r²SCAN+rVV10 finite displacements for the vibrations and the Born charges, by forces and Berry phases, and HSE06 perturbation theory for the electronic permittivity, at 0 K, in its magnetic order", "program": "dft", "known_error": "In our tests of this method on magnetic insulators in which HSE06 gave a value, most of them with a U, the electronic permittivity was typically 5% from the measured one (12 crystals, whose mean errors reached 10%), and the static one typically 7% (15, many measured at room temperature, whose mean errors reached 21%)."}, "notes": ["Perturbation theory here doesn't take r²SCAN with spin, so the electronic permittivity is HSE06's, on the same structure.", "The indices and the reflectance, at normal incidence, hold well below the gap and above the vibrations, and the polarisability is by Clausius and Mossotti's relation. A single permittivity is a mean over directions, and the single index and the reflectance follow from the mean electronic permittivity. The principal indices are listed lowest first, and the birefringence is their spread.", "Tensors have x along a and y in the plane of a and b, and a Born tensor is that of the atom at its site's listed position, with a row for each direction of the field.", "The listed frequencies are harmonic, at Γ and transverse, with each degenerate set given once. Stability away from Γ wasn't calculated.", "The remaining notes are on the crystal's structure and ground state.", "The gap in r²SCAN+rVV10 is typically 20 to 30% too narrow, by our tests.", "r²SCAN+rVV10 can choose the wrong magnetic order, or give one to a crystal that really has none."], "caution": "The crystal's structure or ground state is in some doubt; see the notes after the results.", "values": {"static_permittivity": 14.6, "electronic_permittivity": 5.27, "ionic_permittivity": 9.32, "refractive_index": 2.3, "principal_refractive_indices": [2.256, 2.256, 2.372], "birefringence": 0.116, "reflectance_below_the_gap": 0.155, "electronic_polarisability_Å3_per_formula_unit": 41.1, "static_permittivity_tensor": [[13.3, 0, 0], [0, 13.3, 0], [0, 0, 17.1]], "electronic_permittivity_tensor": [[5.09, 0, 0], [0, 5.09, 0], [0, 0, 5.63]], "born_charges_e": [{"site": "Ba", "mean": 2.77, "tensor": [[2.82, 0, 0], [0, 3.04, 0.39], [0, 0.18, 2.45]]}, {"site": "Gd", "mean": 3.53, "tensor": [[2.47, 0, 0], [0, 2.47, 0], [0, 0, 5.64]]}, {"site": "In", "mean": 3.32, "tensor": [[3.01, 0.07, 0], [-0.07, 3.01, 0], [0, 0, 3.95]]}, {"site": "S", "mean": -2.53, "tensor": [[-2.13, 0.42, -0.05], [0.31, -2.62, -0.02], [-0.01, -0.12, -2.82]]}], "infrared_active_frequencies_cm-1": [76, 78, 82, 87, 92, 108, 119, 135, 150, 169, 172, 178, 219, 226, 245, 267, 274], "permittivity_that_each_adds": [0.02, 0.03, 0.01, 0.01, 0.56, 0.2, 1.63, 0.2, 0.82, 0.52, 1.21, 2.76, 0.0, 1.05, 0.0, 0.31, 0.01], "other_optical_frequencies_cm-1": [61, 71, 71, 77, 85, 89, 91, 113, 125, 131, 135, 140, 154, 157, 181, 195, 219, 228, 240, 247, 258, 268, 298, 304, 315], "highest_polar_longitudinal_frequency_cm-1": 306}, "structure": {"cell": {"a": 12.107, "c": 13.84}, "sites": [["Ba", "18e", 0.3805, 0, 0.25], ["Gd", "6a", 0, 0, 0.25], ["In", "6b", 0, 0, 0], ["S", "36f", 0.0274, 0.1841, 0.3836]], "relaxed_in": "r²SCAN+rVV10", "starting_structure": "a measured one from the Crystallography Open Database"}, "ground_state": {"method": "r²SCAN+rVV10", "program": "dft", "energy_above_hull_meV_per_atom": 0, "magnetic_order": "ferromagnetic", "kind_of_order_is_decided_in_this_method": false}, "notes_on_the_results": {"notes": ["Of the 9.32 that the ions add to the mean permittivity, 2.76 comes from the vibration at 178 cm⁻¹ (kinetic energy 65% S and 29% In), 1.63 from that at 119 cm⁻¹ (55% Ba, 30% In and 14% S) and 1.21 from that at 172 cm⁻¹ (82% S and 13% In). The lowest vibration that adds 0.1 or more is at 92 cm⁻¹ (54% Gd, 26% In and 14% Ba), and adds 0.56. The polar vibrations' mean frequency, weighted by what each adds and taken over inverse squares, is 149 cm⁻¹.", "The lowest optical vibration's kinetic energy is 51% Gd, 34% Ba and 15% S, and the highest one's 100% S.", "The structure's symmetry forbids piezoelectricity.", "For comparison, the crystal was relaxed again and calculated wholly in PBEsol, without dispersion forces. Its volume there is 2.8% smaller. Its gap on the k-mesh is then 1.95 eV. That gives a mean electronic permittivity of 6.28 and a static one of 16.5, with the lowest vibration at 59 cm⁻¹. That relaxation, and any run in PBEsol with phonons or Berry phases, count in this record's times, but not in its values.", "The remaining notes are on the crystal's structure and ground state.", "The magnetic order is undecided, since the lowest states are too close to rank with confidence."]}, "run_times": {"this_property": ["r²SCAN+rVV10 finite-difference Γ-point phonons with their ground state (22 atoms, 32 k-points, spin-polarised): 4.5 min on 16 vCPUs (AMD EPYC).", "r²SCAN+rVV10 single point with Berry-phase polarisation, 13 runs (22 atoms, 4×4×4 k-mesh, spin-polarised): 19 to 71 s each on 16 vCPUs (AMD EPYC), summing to 11 min.", "HSE06 single point (22 atoms, 3×3×3 k-mesh, spin-polarised): 89 s on 16 vCPUs (AMD EPYC).", "HSE06 DFPT permittivity and Born charges with their ground state (22 atoms, 3×3×3 k-mesh, further k-points of its own for the field's response, spin-polarised): 13 min on 32 vCPUs (AMD EPYC).", "PBEsol single point (22 atoms, 3×3×3 k-mesh, spin-polarised): 30 s on 4 vCPUs (AMD EPYC).", "PBEsol single point (22 atoms, 108 k-points, spin-polarised): 16 s on 16 vCPUs (AMD EPYC).", "PBEsol relaxation (22 atoms, 3×3×3 k-mesh, spin-polarised, 5 steps): 15 s on 16 vCPUs (AMD EPYC).", "PBEsol single point with band energies, 2 runs (22 atoms, 108 k-points, spin-polarised): 19 s (bands at 15 k-points) and 27 s (bands at 27 k-points) on 16 vCPUs (AMD EPYC).", "PBEsol DFPT Γ-point phonons, permittivity and Born charges with their ground state (22 atoms, 32 k-points, further k-points of its own for the field's response, spin-polarised): 2.2 min on 16 vCPUs (AMD EPYC).", "Together these used 12 vCPU-hours."]}}